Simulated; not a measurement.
{"formula": "La2ScInO", "space_group": "P4/mmm", "property": "Bader charges", "method": {"name": "r²SCAN, with Bader's analysis of the density", "program": "our DFT code", "known_error": "In our tests on over 100 crystals, our DFT code's and VASP's mean charges of an element differed by 0.01 e in the median, and by about 0.3 e at most, in perchlorates, where our DFT code's match a calculation with all the electrons."}, "notes": ["A Bader charge is not an oxidation state: in a salt it's usually smaller, and in an alloy it also counts how the atoms share the space.", "Our own script averages the atoms' charges, and gives any maximum of the density on a bond between two like atoms of a non-metal or metalloid to those atoms.", "Electrons between the atoms, as in an electride, count as an atom's unless the density has a maximum there."], "caution": "The crystal's structure or ground state is in some doubt; see the notes after the results.", "values": {"mean_charges_e": {"La": 1.11, "Sc": 1.1, "In": -1.81, "O": -1.52}, "mean_basin_volumes_Å3": {"La": 25.1, "Sc": 16.6, "In": 39.1, "O": 13.0}}, "structure": {"cell": {"a": 5.211, "c": 4.382}, "sites": [["La", "2e", 0, 0.5, 0.5], ["Sc", "1a", 0, 0, 0], ["In", "1c", 0.5, 0.5, 0], ["O", "1b", 0, 0, 0.5]], "relaxed_in": "r²SCAN", "starting_structure": "a calculated one from the Alexandria database"}, "ground_state": {"method": "r²SCAN", "program": "our DFT code", "energy_above_hull_meV_per_atom": 63, "magnetic_order": "ferromagnetic", "kind_of_order_is_decided_in_this_method": false}, "notes_on_the_results": {"notes": ["The remaining notes are on the crystal's structure and ground state.", "The magnetic order is undecided, since a rougher run with opposed spins, which are slight within the atomic spheres, ended near or below parallel spins and wasn't followed up. DFT often gives a metal weak moments that the real one lacks, so this one's may not be real."]}, "run_times": {"this_property": ["Our DFT code, r²SCAN single point with Bader charges (5 atoms, 768 k-points, spin-polarised): 51 s on 4 vCPUs (AMD EPYC)."]}}